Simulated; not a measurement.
{"formula": "La3InS6", "space_group": "Cmc2_1", "property": "band gap under pressure", "method": {"name": "r²SCAN+rVV10, from cells of slightly less and more volume with the shape and atoms relaxed, at 0 K", "program": "dft", "known_error": "In our tests of r²SCAN on nine mostly stiff crystals without moments, the gap's dE/d ln V was on average 1.0 eV from the measured one and its dE/dP 7 meV per GPa, though a soft crystal's error per GPa can be many times that."}, "notes": ["The remaining notes are on the crystal's structure and ground state.", "The gap in r²SCAN+rVV10 is typically 20 to 30% too narrow, by our tests."], "caution": "Some of these results are doubtful; see the notes after them.", "values": {"gap_slope_with_pressure_meV_per_GPa": 0.0, "gap_slope_with_log_volume_eV": 0.0, "least_direct_gap_slope_with_log_volume_eV": 0.78, "hydrostatic_bulk_modulus_GPa": 61.3}, "structure": {"cell": {"a": 11.186, "b": 13.965, "c": 6.84}, "sites": [["La", "4a", 0, 0.101, 0], ["La", "8b", 0.1869, 0.3995, 0.0746], ["In", "4a", 0, 0.303, 0.6111], ["S", "4a", 0, 0.2808, 0.2578], ["S", "4a", 0, 0.4656, 0.7657], ["S", "8b", 0.161, 0.0244, 0.287], ["S", "8b", 0.1686, 0.234, 0.7979]], "relaxed_in": "r²SCAN+rVV10", "starting_structure": "a calculated one from the Open Quantum Materials Database"}, "ground_state": {"method": "r²SCAN+rVV10", "program": "dft", "energy_above_hull_meV_per_atom": 23, "band_gap_eV": 2.66, "magnetic_order": "none"}, "notes_on_the_results": {"notes": ["With 2% less and more volume (steps of 0.02 in ln V), and the shape and atoms relaxed, the pressure changes by +1.27 and −1.18 GPa, which is a bulk modulus of 61.3 GPa. Each 1% of volume changes a by 0.32%, b by 0.41% and c by 0.27%.", "The r²SCAN+rVV10 gap changes by 0 meV when squeezed and by 0 meV when stretched, so dE/d ln V is 0.00 eV and dE/dP is 0.0 meV per GPa.", "The least direct gap changes by −16 meV when squeezed and by +15 meV when stretched, so its dE/d ln V is 0.78 eV and its dE/dP is −12.7 meV per GPa.", "A slope of under 1 eV in the volume is within the method's error, so even its sign is unsure.", "The remaining notes are on the crystal's structure and ground state.", "The crystal lies 23 meV per atom above another structure of this formula, a measured one (COD 2107394) in space group P2_12_12."]}, "run_times": {"this_property": ["r²SCAN+rVV10 relaxation in a fixed cell, 6 runs (20 atoms, 90 k-points): from 20 s (1 step) to 53 s (5 steps) on 16 vCPUs (AMD EPYC), summing to 3.9 min.", "r²SCAN+rVV10 single point with band energies, 3 runs (20 atoms, 16 k-points, bands at 27 k-points): 12 to 16 s each on 16 vCPUs (AMD EPYC), summing to 42 s.", "Together these used 73 vCPU-minutes."]}}